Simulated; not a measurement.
{"material": "amorphous SiO₂/largely crystalline HfO₂ with an oxide layer of Ho, at 10.9×10¹⁴ cations/cm²", "family": "thinner and thicker dipole layers between amorphous silica and largely crystalline hafnia", "design": {"dopant": "Ho", "codopant": null, "share": 50, "cations": 12}, "added_cations_1e14_per_cm2": {"Ho": 10.88}, "method": "Learned potentials made this structure. NEP89 quenched the two films, and PET-MAD relaxed them, and then, with every mass set to 25 u, melted the middle of the stack at 5000 K, held it at 3200 K for 4.5 ps, cooled it to 1400 K in 9 ps and then to 100 K, and relaxed it. r²SCAN in our DFT code at 500 eV (PAW, Γ point, dipole correction) then relaxed it for up to 12 steps, towards 0.12 eV/Å. Atoms tagged 0 stayed where the potentials put them, and those tagged 2 moved as one body. The undoped stacks' and crystalline oxides' values were calculated beforehand in our DFT code, with the same PAW files. A threshold shift is the vacuum step of a blank, which is the same stack with a layer of HfO₂, less this stack's. The learned potential is poor for open 4f shells, so it melted Y in place of Ho, and only the DFT relaxation tells the two apart. There Ho is trivalent, with its 4f electrons held in the core, so their levels are left out of the gap. The blank's layer has as many cations as this one. What HSE06 adds to the blank is taken from a blank with eight. No cell was tested for whether bonds still join the silica to the hafnia.", "check_against_measurements": "At this dose the method failed its check. With La, Al and Y, mean shifts from the blank were 0.37 V off, where predicting no shift gives 0.29, though the three came out in the measured order. From the stack with no layer, which wasn't the check's zero, they were 0.20 V off. The measured values were interpolated or scaled from other doses, and the other elements and quantities are unchecked at this one. No measured shift was compared for Ho.", "limits": "There is no silicon channel, gate metal or fixed charge, and the layer was put at the interface by hand. The potentials have no explicit long-range electrostatics. PET-MAD's energies favour large dipoles more than r²SCAN's do, so it probably exaggerates differences between layers. The slab's free faces can set its gap. The melt's height is fixed by an assumed volume for each oxide, which the added thickness mostly repeats.", "note": "This is one small glass. Its step scatters from glass to glass by 0.6 to 1.2 V, depending on the layer, so only the mean of many is a prediction. A state's shares are as our DFT code divides it among the atoms, and another division would give other shares.", "caution": "Some of these results are doubtful; see the notes after them.", "zero_of_the_shifts": "The blank only adds HfO₂ to HfO₂, which should shift nothing, yet its vacuum step lies 0.41 ± 0.05 V from that of the stack with no layer, for an unknown cause. So the zero of these shifts is unsure by about that much, and those from the blank were mostly more negative than the measured ones.", "threshold_shift_of_all_cells_V": {"mean": -0.715, "standard_error": 0.075, "cells": 128, "mean_from_the_stack_with_no_layer": -0.305}, "r2SCAN": {"vacuum_step_hafnia_less_silica_eV": -1.154, "slab_gap_eV": 3.629, "highest_filled_state_shares": {"O": 0.95, "Si": 0.01, "Hf": 0.02, "Ho": 0.03}, "lowest_empty_state_shares": {"O": 0.4, "Si": 0.0, "Hf": 0.6, "Ho": 0.0}, "threshold_shift_V": -0.933, "largest_force_left_eV_per_angstrom": 0.057, "dopants": {"Ho": {"effective_coordination_number": 5.47, "oxygen_bond_angstrom": 2.247, "share_of_its_oxygens_on_Si": 0.28, "share_of_its_oxygens_on_Hf": 0.62}}, "Si_O_Si_bridges": 44, "oxygens_on_one_Si": 8, "O_O_bonds": 0}, "structure_from_the_learned_potentials": {"cell_angstrom": [10.5, 10.5, 30.0], "elements": "O O Si O Si O O O O O Si Si O O O O O O O Si O O Si O O O O O Si O O O O Si O Si O Si O O Si O O O Si O O O Si O Si Si Si Si Si O O O O O O O O O Si Si Si Si O Si O Si O O O Hf O O O O O O O Hf Hf O O O O O Hf Hf O O O O O O Hf Hf O O Hf O Hf O O Hf Hf O Hf Hf O O Hf O Hf O O Hf O O O O O O Hf O Hf O O Hf O O O Hf O Hf Hf O O Hf Hf O Ho Ho Ho O O O Ho O Ho O Ho Ho O Ho O Ho Ho O O O O Ho O O O O Ho O O O", "tags": "111011001000011111000100110010101011101010011011010000000011000001111111212212121112222111212211112111111221122112221222212122221122111211222112111111111111111111111111111111", "positions_angstrom": [[2.172, 3.381, 11.641], [10.369, 4.622, 9.391], [2.075, 0.561, 9.273], [2.556, 7.418, 8.47], [1.114, 2.145, 11.707], [8.314, 1.198, 13.169], [2.048, 0.667, 7.643], [3.734, 3.728, 5.71], [1.537, 9.564, 9.642], [0.396, 8.59, 7.426], [4.088, 7.032, 8.12], [5.14, 9.681, 6.591], [4.251, 5.845, 7.032], [1.48, 0.925, 12.701], [5.224, 9.301, 12.496], [6.088, 7.027, 11.741], [0.172, 7.272, 9.644], [0.849, 5.832, 11.721], [7.866, 5.01, 7.321], [4.957, 4.532, 6.394], [5.914, 10.472, 7.792], [8.19, 0.071, 9.118], [1.022, 4.642, 8.283], [4.654, 8.32, 7.33], [6.213, 1.45, 10.134], [6.468, 8.963, 10.051], [7.579, 8.41, 7.621], [7.849, 2.363, 8.06], [8.939, 2.69, 13.243], [9.134, 9.117, 5.549], [7.819, 3.77, 12.501], [1.551, 3.405, 7.372], [7.04, 4.282, 9.716], [1.189, 8.236, 8.774], [7.747, 9.153, 12.528], [10.367, 5.894, 10.497], [3.418, 7.761, 11.438], [7.139, 3.821, 8.14], [3.929, 5.266, 11.44], [9.204, 5.132, 5.178], [3.103, 4.157, 10.566], [6.347, 9.361, 5.515], [3.873, 10.435, 5.918], [2.355, 4.833, 9.28], [6.447, 8.68, 11.667], [7.524, 7.031, 5.434], [8.853, 5.525, 11.03], [1.146, 1.599, 10.115], [2.306, 0.413, 6.06], [3.579, 0.571, 9.992], [7.704, 5.474, 5.772], [7.001, 9.549, 8.616], [0.225, 5.644, 5.565], [2.143, 3.384, 5.83], [7.676, 8.526, 5.996], [5.615, 3.677, 7.611], [6.231, 4.824, 5.366], [2.024, 1.841, 5.326], [4.887, 6.676, 9.454], [8.619, 2.5, 10.472], [0.423, 7.21, 5.109], [0.58, 5.734, 7.159], [1.295, 9.807, 5.394], [1.266, 4.502, 5.001], [0.193, 8.676, 5.834], [4.582, 6.721, 11.055], [8.152, 4.044, 10.886], [7.719, 1.572, 9.49], [9.149, 6.092, 14.886], [7.921, 10.242, 13.82], [4.191, 3.084, 10.039], [4.693, 1.681, 10.672], [9.224, 6.88, 23.165], [0.193, 3.234, 20.439], [7.475, 9.633, 24.938], [5.728, 8.344, 24.558], [5.692, 9.277, 18.186], [2.229, 4.36, 22.975], [5.882, 0.959, 19.419], [3.979, 1.95, 24.997], [2.266, 6.466, 19.249], [9.222, 9.718, 14.668], [2.545, 3.805, 19.798], [9.231, 3.102, 24.563], [0.476, 0.516, 23.464], [5.733, 4.352, 22.978], [0.48, 1.95, 24.992], [6.533, 10.435, 14.665], [0.539, 0.876, 21.414], [0.684, 3.722, 17.686], [9.226, 8.345, 24.557], [9.308, 1.798, 20.769], [3.972, 9.635, 24.933], [7.476, 7.193, 24.985], [3.99, 1.549, 21.362], [3.29, 3.187, 15.313], [3.93, 6.234, 21.376], [0.639, 8.721, 20.057], [7.476, 5.761, 23.458], [4.154, 10.461, 18.657], [4.218, 1.115, 17.098], [3.969, 8.79, 20.644], [5.578, 7.68, 21.134], [0.563, 8.933, 16.651], [2.054, 2.189, 20.932], [3.974, 7.195, 24.984], [3.977, 4.39, 24.93], [3.973, 5.17, 19.485], [0.835, 10.209, 18.274], [0.472, 9.636, 24.929], [3.975, 5.764, 23.458], [0.566, 4.995, 19.2], [7.522, 0.849, 21.398], [7.481, 1.948, 24.999], [3.977, 0.516, 23.47], [0.478, 4.391, 24.926], [7.413, 9.992, 19.121], [5.73, 9.603, 22.98], [2.227, 6.883, 23.16], [5.731, 3.099, 24.565], [2.23, 1.631, 23.176], [9.304, 0.507, 19.173], [5.726, 6.877, 23.168], [0.648, 6.326, 21.352], [2.224, 9.606, 22.975], [9.229, 4.356, 22.975], [2.23, 3.102, 24.561], [5.73, 1.628, 23.183], [4.054, 5.125, 15.476], [2.632, 9.222, 18.17], [9.227, 1.631, 23.179], [7.478, 0.514, 23.472], [2.262, 1.076, 19.247], [1.968, 5.767, 15.223], [0.178, 6.253, 17.449], [2.226, 8.347, 24.554], [7.272, 8.726, 20.6], [5.929, 2.172, 20.964], [0.476, 5.766, 23.453], [7.481, 4.389, 24.933], [9.221, 9.606, 22.978], [7.309, 4.993, 19.663], [2.157, 7.718, 20.89], [0.477, 7.195, 24.98], [2.094, 7.3, 17.097], [9.157, 7.892, 16.076], [0.033, 4.705, 15.788], [1.766, 8.658, 13.613], [3.773, 4.771, 17.533], [5.826, 4.336, 15.003], [7.184, 5.665, 14.066], [5.592, 6.55, 19.458], [1.032, 10.338, 14.798], [8.199, 8.562, 17.961], [5.001, 8.568, 14.689], [2.591, 2.64, 17.363], [9.239, 5.655, 19.683], [9.285, 7.5, 20.873], [9.286, 3.214, 14.692], [6.248, 7.241, 17.434], [3.135, 9.905, 12.246], [4.25, 7.191, 16.448], [1.144, 0.973, 16.765], [5.428, 3.896, 20.023], [6.893, 7.532, 15.319], [4.745, 1.601, 14.688], [3.535, 10.365, 14.509], [7.268, 5.371, 17.779], [7.319, 6.22, 21.376], [4.352, 6.5, 13.938], [2.23, 6.646, 13.11], [4.502, 1.48, 12.253], [7.81, 3.13, 20.328], [10.266, 2.812, 12.288]]}, "structure_after_r2SCAN": {"cell_angstrom": [10.5, 10.5, 30.0], "elements": "O O Si O Si O O O O O Si Si O O O O O O O Si O O Si O O O O O Si O O O O Si O Si O Si O O Si O O O Si O O O Si O Si Si Si Si Si O O O O O O O O O Si Si Si Si O Si O Si O O O Hf O O O O O O O Hf Hf O O O O O Hf Hf O O O O O O Hf Hf O O Hf O Hf O O Hf Hf O Hf Hf O O Hf O Hf O O Hf O O O O O O Hf O Hf O O Hf O O O Hf O Hf Hf O O Hf Hf O Ho Ho Ho O O O Ho O Ho O Ho Ho O Ho O Ho Ho O O O O Ho O O O O Ho O O O", "tags": "111011001000011111000100110010101011101010011011010000000011000001111111212212121112222111212211112111111221122112221222212122221122111211222112111111111111111111111111111111", "positions_angstrom": [[2.252, 3.365, 11.589], [10.332, 4.621, 9.356], [2.08, 0.557, 9.249], [2.556, 7.418, 8.47], [1.169, 2.163, 11.611], [8.423, 1.161, 12.96], [2.048, 0.667, 7.643], [3.734, 3.728, 5.71], [1.538, 9.568, 9.645], [0.396, 8.59, 7.426], [4.088, 7.032, 8.12], [5.14, 9.681, 6.591], [4.251, 5.845, 7.032], [1.539, 0.913, 12.547], [5.267, 9.306, 12.362], [6.172, 7.014, 11.659], [0.161, 7.281, 9.644], [0.855, 5.732, 11.645], [7.866, 5.01, 7.321], [4.957, 4.532, 6.394], [5.914, 10.472, 7.792], [8.208, 0.048, 9.113], [1.022, 4.642, 8.283], [4.654, 8.32, 7.33], [6.241, 1.441, 10.091], [6.432, 8.936, 9.983], [7.579, 8.41, 7.621], [7.849, 2.363, 8.06], [9.028, 2.648, 13.153], [9.134, 9.117, 5.549], [7.897, 3.723, 12.448], [1.551, 3.405, 7.372], [7.056, 4.27, 9.718], [1.189, 8.236, 8.774], [7.827, 9.129, 12.364], [10.348, 5.889, 10.462], [3.448, 7.771, 11.266], [7.139, 3.821, 8.14], [3.974, 5.247, 11.38], [9.204, 5.132, 5.178], [3.147, 4.149, 10.504], [6.347, 9.361, 5.515], [3.873, 10.435, 5.918], [2.348, 4.843, 9.263], [6.489, 8.672, 11.574], [7.524, 7.031, 5.434], [8.834, 5.534, 11.028], [1.165, 1.644, 10.023], [2.306, 0.413, 6.06], [3.598, 0.558, 9.922], [7.704, 5.474, 5.772], [7.001, 9.549, 8.616], [0.225, 5.644, 5.565], [2.143, 3.384, 5.83], [7.676, 8.526, 5.996], [5.615, 3.677, 7.611], [6.231, 4.824, 5.366], [2.024, 1.841, 5.326], [4.929, 6.636, 9.417], [8.676, 2.481, 10.413], [0.423, 7.21, 5.109], [0.58, 5.734, 7.159], [1.295, 9.807, 5.394], [1.266, 4.502, 5.001], [0.193, 8.676, 5.834], [4.627, 6.707, 11.024], [8.201, 4.007, 10.841], [7.748, 1.552, 9.467], [9.406, 6.113, 14.435], [8.017, 10.226, 13.642], [4.218, 3.077, 9.94], [4.71, 1.673, 10.576], [9.517, 6.81, 22.606], [0.485, 3.179, 19.966], [7.768, 9.562, 24.38], [6.02, 8.274, 24.0], [5.945, 9.201, 17.677], [2.522, 4.29, 22.416], [6.17, 0.898, 18.881], [4.271, 1.88, 24.438], [2.554, 6.422, 18.736], [9.322, 9.719, 14.474], [2.832, 3.751, 19.315], [9.524, 3.031, 24.004], [0.769, 0.446, 22.906], [6.025, 4.282, 22.419], [0.773, 1.88, 24.433], [6.625, 10.451, 14.449], [0.825, 0.805, 20.864], [0.97, 3.734, 17.252], [9.518, 8.274, 23.998], [9.588, 1.746, 20.249], [4.265, 9.564, 24.374], [7.769, 7.122, 24.426], [4.284, 1.426, 20.806], [3.559, 3.178, 14.91], [4.206, 6.193, 20.848], [0.894, 8.654, 19.596], [7.769, 5.691, 22.9], [4.411, 10.392, 18.219], [4.43, 1.071, 16.671], [4.266, 8.737, 20.119], [5.882, 7.616, 20.607], [0.744, 8.929, 16.305], [2.336, 2.145, 20.44], [4.266, 7.124, 24.426], [4.269, 4.319, 24.372], [4.256, 5.111, 18.982], [1.084, 10.206, 17.884], [0.765, 9.565, 24.37], [4.268, 5.693, 22.9], [0.843, 4.977, 18.776], [7.812, 0.774, 20.846], [7.773, 1.878, 24.441], [4.27, 0.446, 22.912], [0.771, 4.321, 24.367], [7.672, 9.925, 18.629], [6.023, 9.532, 22.421], [2.52, 6.812, 22.602], [6.024, 3.028, 24.006], [2.522, 1.56, 22.618], [9.574, 0.435, 18.666], [6.019, 6.806, 22.61], [0.947, 6.254, 20.806], [2.517, 9.536, 22.416], [9.522, 4.285, 22.416], [2.522, 3.032, 24.002], [6.022, 1.557, 22.625], [4.253, 5.143, 15.058], [2.877, 9.178, 17.735], [9.52, 1.56, 22.62], [7.771, 0.443, 22.913], [2.542, 1.048, 18.768], [2.103, 5.752, 14.922], [0.352, 6.264, 17.051], [2.518, 8.276, 23.995], [7.554, 8.678, 20.128], [6.218, 2.104, 20.417], [0.768, 5.695, 22.894], [7.774, 4.318, 24.374], [9.513, 9.535, 22.42], [7.589, 4.922, 19.143], [2.454, 7.677, 20.381], [0.77, 7.125, 24.422], [2.271, 7.298, 16.681], [9.408, 7.827, 15.738], [0.184, 4.694, 15.438], [1.701, 8.678, 13.323], [4.072, 4.663, 17.077], [6.098, 4.704, 14.641], [7.46, 5.871, 13.581], [5.894, 6.458, 18.953], [1.057, 10.358, 14.519], [8.429, 8.406, 17.582], [5.106, 8.564, 14.499], [2.833, 2.629, 16.945], [9.51, 5.564, 19.261], [9.551, 7.439, 20.338], [9.42, 3.072, 14.617], [6.517, 7.137, 16.958], [3.161, 9.855, 12.09], [4.453, 7.116, 16.132], [1.36, 0.984, 16.39], [5.706, 3.824, 19.506], [7.121, 7.609, 14.902], [4.836, 1.452, 14.41], [3.577, 10.246, 14.279], [7.65, 5.341, 17.283], [7.603, 6.169, 20.846], [4.333, 6.679, 13.609], [2.222, 6.702, 12.914], [4.531, 1.454, 12.144], [8.089, 3.047, 19.776], [10.337, 2.856, 12.187]]}, "notes_on_the_results": {"known_limit": "Where our DFT code holds a lanthanide's 4f shell in the core, it uses pslibrary's PAW files with an added f projector. That projector was set by agreement with VASP, so a repeat in VASP isn't wholly independent. "}, "run_times": ["melt and quench of 2 cells with the learned potential PET-MAD, 64 runs (174 atoms): 2,765 to 5,926 s each on 4 vCPUs (AMD EPYC, Intel Xeon).", "r²SCAN relaxation in our DFT code, 128 runs (174 atoms): 174 to 1,104 s each on 16 vCPUs (AMD EPYC, Intel Xeon).", "HSE06 single point in our DFT code, 4 runs (174 atoms): 585 to 1,023 s each on 16 vCPUs (AMD EPYC, Intel Xeon)."]}